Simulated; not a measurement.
{"formula": "Li2ZrGeSe4", "space_group": "P2/m", "property": "effective masses", "method": {"name": "r²SCAN without spin–orbit coupling or phonons, as the bare bands' conductivity masses, averaged over each edge's carriers at 300 K", "program": "The DFT code and BoltzTraP2 26.3.1", "known_error": "Our tests don't cover masses that fail their checks, or that are from a gap under 0.1 eV."}, "notes": ["Carrier masses, by BoltzTraP2 on the DFT code's bands in r²SCAN without spin–orbit coupling, whose gap is 0.10 eV. They are averaged over the carriers in all of a band edge's valleys at 300 K, with one relaxation time. Below, k is in the reciprocal axes of the conventional cell. The figures in these notes are only a guide, and aren't given as values."], "caution": "Some of these results are doubtful; see the notes after them.", "structure": {"cell": {"a": 6.702, "b": 3.897, "c": 6.858, "beta": 108.95}, "sites": [["Li", "1a", 0, 0, 0], ["Li", "1f", 0, 0.5, 0.5], ["Zr", "1e", 0.5, 0.5, 0], ["Ge", "1g", 0.5, 0, 0.5], ["Se", "2m", 0.2594, 0, 0.7577], ["Se", "2n", 0.2575, 0.5, 0.2426]], "relaxed_in": "r²SCAN", "starting_structure": "a calculated one from the Alexandria database"}, "values": {"electron_mass_mₑ": null, "hole_mass_mₑ": null}, "ground_state": {"method": "r²SCAN", "program": "dft", "energy_above_hull_meV_per_atom": 40, "magnetic_order": "none"}, "notes_on_the_results": {"notes": ["Electrons, whose edge lies at Γ: 0.26 mₑ along b, 0.69 along [101] and 7.43 along [10−1], with a harmonic mean of 0.55. Their density-of-states mass, with all bands and valleys, is 0.94 mₑ. At the edge's own wavevector, the next band lies 1.57 eV higher. Among the states within 0.1 eV of the edge, that vertical distance falls to about 1.30 eV.", "Holes, whose edge lies at the zone-boundary point k = (0, 0.5, 0): 0.11 mₑ at 3° from c, 0.42 along b and 0.65 at 3° from the normal to the bc plane, with a harmonic mean of 0.23. Their density-of-states mass, with all bands and valleys, is 0.30 mₑ. At the edge's own wavevector, the next band lies 1.41 eV lower. Among the states within 0.1 eV of the edge, that vertical distance falls to about 1.32 eV.", "With a gap under 0.1 eV the masses are unsure, since a slight error in the levels could close it, or change a light mass greatly.", "The remaining notes are on the crystal's structure and ground state.", "In r²SCAN, a gap as narrow as this crystal's is often half the real one, or less."]}, "run_times": {"this_property": ["r²SCAN single point with band energies (8 atoms, 140 k-points, bands at 100 k-points): 27 s on 4 vCPUs (Intel Xeon).", "r²SCAN single point with band energies, 4 runs (8 atoms, 140 k-points): from 5 s (bands at 320 k-points) to 11 s (bands at 256 k-points) on 16 vCPUs, summing to 30 s.", "BoltzTraP2, band interpolation and Boltzmann transport (8 atoms, 2 bands, 602 irreducible k-points): 5 s on 4 vCPUs (AMD EPYC).", "Together these used 10 vCPU-minutes."]}}